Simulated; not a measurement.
{"series": "Ions by the loss of acac from MH(acac), in the gas", "what_changes": "the central atom, M", "about": "These values are gathered from the members' own records, and the series may have further members that aren't given here. A pair of members is compared in the methods that have both. The methods disagree on it if two put it in opposite orders, each by more than any stated margin, and it's otherwise too close to tell if one is within that margin. Signs are counted likewise. A percentage is null where the mean size is within the margin. Agreement between methods doesn't show that they're right.", "quantities": [{"quantity": "the threshold at 0 K of dissociative attachment, with the electron on what is lost, in eV", "methods_and_checks": ["A threshold is the least energy that an electron has to bring for the parts at rest, with no barrier or resonance calculated, and a negative one means that the step gives out energy. Single points in PySCF, in a triple-zeta basis with diffuse functions (quadruple zeta for CCSD(T)), on ωB97X-D3(BJ) structures, with a shared spin–orbit shift and, unless the value is vertical, zero-point energy. A member may never have been made. Each ion has the lowest form that any start reached. Other isomers weren't searched for, and may lie lower. Thresholds of attachment aren't checked against measurements."], "members": [{"member": "e⁻ + NiH(acac) → NiH + acac⁻", "note": "In the reference determinant of B2GP-PLYP-D3(BJ), NiH is a mixture of spins (⟨S²⟩ is 1.41, against 0.75 for a pure doublet), which makes B2GP-PLYP-D3(BJ) less sure.", "ωB97M-V": 0.73, "PBE0-D3(BJ)": 0.87, "r²SCAN-D4": 1.14, "B2GP-PLYP-D3(BJ)": 1.22}, {"member": "e⁻ + PdH(acac) → PdH + acac⁻", "ωB97M-V": -0.3, "PBE0-D3(BJ)": -0.22, "r²SCAN-D4": 0.07, "B2GP-PLYP-D3(BJ)": -0.1}, {"member": "e⁻ + CuH(acac) → CuH + acac⁻", "ωB97M-V": -0.2, "PBE0-D3(BJ)": -0.06, "r²SCAN-D4": 0.22, "B2GP-PLYP-D3(BJ)": -0.69}], "agreement": {"margin": 0.05, "all methods": {"on_each_member's_sign": {"agree": 1, "disagree": 2}, "on_each_pair's_order": {"agree": 2, "disagree": 1}}, "PBE0-D3(BJ) against ωB97M-V": {"on_each_member's_sign": {"agree": 3, "disagree": 0}, "on_each_pair's_order": {"agree": 3, "disagree": 0}, "mean_difference": 0.12, "mean_absolute_difference_as_percent_of_the_mean_size": 29.3, "mean_absolute_difference_in_changes_between_members_as_percent_of_their_mean_size": 5.8}, "r²SCAN-D4 against ωB97M-V": {"on_each_member's_sign": {"agree": 1, "disagree": 2}, "on_each_pair's_order": {"agree": 3, "disagree": 0}, "mean_difference": 0.4, "mean_absolute_difference_as_percent_of_the_mean_size": 97.6, "mean_absolute_difference_in_changes_between_members_as_percent_of_their_mean_size": 4.9}, "B2GP-PLYP-D3(BJ) against ωB97M-V": {"on_each_member's_sign": {"agree": 3, "disagree": 0}, "on_each_pair's_order": {"agree": 2, "disagree": 1}, "mean_difference": 0.0667, "mean_absolute_difference_as_percent_of_the_mean_size": 95.9, "mean_absolute_difference_in_changes_between_members_as_percent_of_their_mean_size": 95.1}}}, {"quantity": "the threshold at 0 K of dissociative ionisation, in eV", "methods_and_checks": ["A threshold is the least energy that an electron has to bring for the parts at rest, with no barrier or resonance calculated, and a negative one means that the step gives out energy. Single points in PySCF, in a triple-zeta basis with diffuse functions (quadruple zeta for CCSD(T)), on ωB97X-D3(BJ) structures, with a shared spin–orbit shift and, unless the value is vertical, zero-point energy. A member may never have been made. Each ion has the lowest form that any start reached. Other isomers weren't searched for, and may lie lower. The check that follows covers only the members that are marked as within it. On 16 measured thresholds of dissociative ionisation (of halomethanes, three hydrides and three carbonyls), ωB97M-V is off by a mean of 0.25 eV (2.1%), which passes the limit of 3% that was set beforehand, as do its trends."], "members": [{"member": "e⁻ + NiH(acac) → NiH⁺ + acac + 2 e⁻", "ωB97M-V": 12.03, "PBE0-D3(BJ)": 12.05, "r²SCAN-D4": 12.39, "B2GP-PLYP-D3(BJ)": 12.17}, {"member": "e⁻ + PdH(acac) → PdH⁺ + acac + 2 e⁻", "ωB97M-V": 10.95, "PBE0-D3(BJ)": 11.21, "r²SCAN-D4": 11.63, "B2GP-PLYP-D3(BJ)": 11.32}, {"member": "e⁻ + CuH(acac) → CuH⁺ + acac + 2 e⁻", "ωB97M-V": 11.89, "PBE0-D3(BJ)": 11.99, "r²SCAN-D4": 12.39, "B2GP-PLYP-D3(BJ)": 12.12}], "agreement": {"margin": 0.05, "all methods": {"on_each_member's_sign": {"agree": 3, "disagree": 0}, "on_each_pair's_order": {"agree": 2, "disagree": 0, "too_close_to_tell": 1}}, "PBE0-D3(BJ) against ωB97M-V": {"on_each_member's_sign": {"agree": 3, "disagree": 0}, "on_each_pair's_order": {"agree": 3, "disagree": 0}, "mean_difference": 0.127, "mean_absolute_difference_as_percent_of_the_mean_size": 1.1, "mean_absolute_difference_in_changes_between_members_as_percent_of_their_mean_size": 22.2}, "r²SCAN-D4 against ωB97M-V": {"on_each_member's_sign": {"agree": 3, "disagree": 0}, "on_each_pair's_order": {"agree": 2, "disagree": 0, "too_close_to_tell": 1}, "mean_difference": 0.513, "mean_absolute_difference_as_percent_of_the_mean_size": 4.4, "mean_absolute_difference_in_changes_between_members_as_percent_of_their_mean_size": 29.6}, "B2GP-PLYP-D3(BJ) against ωB97M-V": {"on_each_member's_sign": {"agree": 3, "disagree": 0}, "on_each_pair's_order": {"agree": 2, "disagree": 0, "too_close_to_tell": 1}, "mean_difference": 0.247, "mean_absolute_difference_as_percent_of_the_mean_size": 2.1, "mean_absolute_difference_in_changes_between_members_as_percent_of_their_mean_size": 21.3}}}, {"quantity": "the threshold at 0 K of dissociative attachment, with the electron on what remains, in eV", "methods_and_checks": ["A threshold is the least energy that an electron has to bring for the parts at rest, with no barrier or resonance calculated, and a negative one means that the step gives out energy. Single points in PySCF, in a triple-zeta basis with diffuse functions (quadruple zeta for CCSD(T)), on ωB97X-D3(BJ) structures, with a shared spin–orbit shift and, unless the value is vertical, zero-point energy. A member may never have been made. Each ion has the lowest form that any start reached. Other isomers weren't searched for, and may lie lower. Thresholds of attachment aren't checked against measurements."], "members": [{"member": "e⁻ + NiH(acac) → NiH⁻ + acac", "note": "The methods disagree on the spin of NiH⁻: the singlet is lower in B2GP-PLYP-D3(BJ), by up to 0.58 eV. The relaxed NiH⁻ is taken as the triplet in every method.", "ωB97M-V": 3.1, "PBE0-D3(BJ)": 3.08, "r²SCAN-D4": 3.24, "B2GP-PLYP-D3(BJ)": 3.65}, {"member": "e⁻ + PdH(acac) → PdH⁻ + acac", "ωB97M-V": 1.4, "PBE0-D3(BJ)": 1.34, "r²SCAN-D4": 1.49, "B2GP-PLYP-D3(BJ)": 1.39}, {"member": "e⁻ + CuH(acac) → CuH⁻ + acac", "ωB97M-V": 2.19, "PBE0-D3(BJ)": 2.16, "r²SCAN-D4": 2.35, "B2GP-PLYP-D3(BJ)": 1.76}], "agreement": {"margin": 0.05, "all methods": {"on_each_member's_sign": {"agree": 3, "disagree": 0}, "on_each_pair's_order": {"agree": 3, "disagree": 0}}, "PBE0-D3(BJ) against ωB97M-V": {"on_each_member's_sign": {"agree": 3, "disagree": 0}, "on_each_pair's_order": {"agree": 3, "disagree": 0}, "mean_difference": -0.0367, "mean_absolute_difference_as_percent_of_the_mean_size": 1.6, "mean_absolute_difference_in_changes_between_members_as_percent_of_their_mean_size": 2.4}, "r²SCAN-D4 against ωB97M-V": {"on_each_member's_sign": {"agree": 3, "disagree": 0}, "on_each_pair's_order": {"agree": 3, "disagree": 0}, "mean_difference": 0.13, "mean_absolute_difference_as_percent_of_the_mean_size": 5.8, "mean_absolute_difference_in_changes_between_members_as_percent_of_their_mean_size": 4.1}, "B2GP-PLYP-D3(BJ) against ωB97M-V": {"on_each_member's_sign": {"agree": 3, "disagree": 0}, "on_each_pair's_order": {"agree": 3, "disagree": 0}, "mean_difference": 0.0367, "mean_absolute_difference_as_percent_of_the_mean_size": 14.8, "mean_absolute_difference_in_changes_between_members_as_percent_of_their_mean_size": 57.6}}}]}